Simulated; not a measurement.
{"formula": "Pr2NiO4", "space_group": "I4/mmm", "property": "effective masses", "method": {"name": "r²SCAN+U without spin–orbit coupling or phonons, as the bare bands' conductivity masses, averaged over each edge's carriers at 300 K", "program": "Our DFT code and BoltzTraP2 26.3.1", "known_error": "We have no test on magnets, whose masses depend strongly on the functional and the U."}, "notes": ["A carrier's mass is the harmonic mean over directions.", "The distance to the next band is the least at one k-point, among the states within 0.1 eV of the edge.", "Real 4f levels, which are left out, can lie within the gap, and then take the place of a band edge.", "The moments are held in their order, which a real crystal may have lost at 300 K. Another order, even of nearly the same energy, can halve or double a heavy mass.", "Values are capped at 50 mₑ. A heavier mass is only rough, and the interpolation's noise can make it far too light.", "These masses can depend strongly on the U, and with the same U two codes differed by a quarter in one of our tests. Real carriers in such a crystal may hop as small polarons, which are left out.", "The remaining notes are on the crystal's structure and ground state.", "A real form can lie above another if it is made at high pressure or temperature. DFT can also misrank two forms, as r²SCAN puts rutile above anatase, and hcp Co above bcc.", "Pr is calculated as trivalent, with its 4f electrons held in the core, so their moment and levels are left out. Its PAW file is pslibrary's, regenerated with an added f projector that was set by agreement with VASP.", "Pr's filled 4f level can really lie above the anions' bands, and narrow the gap greatly.", "In our tests on oxides of divalent Mn or Ni, the gap in r²SCAN with a U was mostly too narrow, by up to 1.8 eV.", "r²SCAN+U can choose the wrong magnetic order, or give one to a crystal that really has none."], "caution": "The crystal's structure or ground state is in some doubt; see the notes after the results.", "structure": {"cell": {"a": 3.849, "c": 12.441}, "sites": [["Pr", "4e", 0, 0, 0.3645], ["Ni", "2a", 0, 0, 0], ["O", "4c", 0, 0.5, 0], ["O", "4e", 0, 0, 0.1767]], "relaxed_in": "r²SCAN+U (U = 2.4 eV on Ni)", "starting_structure": "a calculated one from the Materials Project"}, "values": {"electron_mass_mₑ": 0.47, "electron_masses_by_direction_mₑ": {"in the ab plane": 0.43, "along c": 0.57}, "electron_density_of_states_mass_mₑ": 0.47, "effective_density_of_conduction_states_at_300_K_per_cm3": 8.1e+18, "distance_to_the_next_conduction_band_of_its_spin_eV": 1.35, "hole_mass_mₑ": 0.98, "hole_masses_by_direction_mₑ": {"in the ab plane": 0.66, "along c": "over 50"}, "hole_density_of_states_mass_mₑ": 3.3, "effective_density_of_valence_states_at_300_K_per_cm3": 1.5e+20, "distance_to_the_next_valence_band_of_its_spin_eV": 0.65}, "ground_state": {"method": "r²SCAN+U", "program": "our DFT code", "energy_above_hull_meV_per_atom": 21, "magnetic_order_without_4f_moments": "antiferromagnetic"}, "notes_on_the_results": {"notes": ["Holes: 0.66 mₑ in the ab plane and 160 along c, with a harmonic mean of 0.98. Their density-of-states mass, with all bands and valleys, is 3.26 mₑ. At the edge's own wavevector, the next band of its spin lies 1.07 eV lower. Among the states within 0.1 eV of the edge, that vertical distance falls to about 0.65 eV.", "The magnetic cell is twice as large as the crystal's primitive cell. That folds the bands, so the next band can be the same one, brought from another wavevector.", "The remaining notes are on the crystal's structure and ground state.", "Another structure of this formula, a measured one (COD 1006010) in space group Cmce, lies 8 meV per atom below the crystal."]}, "run_times": {"this_property": ["Our DFT code, r²SCAN+U single point with band energies, 6 runs (14 atoms, 200 k-points, spin-polarised): from 11 s (bands at 29 k-points) to 25 s (bands at 320 k-points) on 16 vCPUs (AMD EPYC), summing to 1.8 min.", "BoltzTraP2, band interpolation and Boltzmann transport (14 atoms, 4 bands, 540 irreducible k-points): 22 s on 4 vCPUs (AMD EPYC).", "Together these used 30 vCPU-minutes."]}}